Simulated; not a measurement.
{"formula": "C20H16Cl6N4O4", "space_group": "P-1", "property": "electric field gradients and quadrupole couplings", "method": {"name": "r²SCAN+rVV10", "program": "dft", "known_error": "In our tests on 74 crystals, 83 quadrupole couplings of various elements lay typically 10% from the measured ones, and within 25% four times in five, though small ones can be far off."}, "notes": ["The gradients are for atoms at rest. Vzz is the tensor's principal value of largest size. A coupling is the size of eQVzz/h, for the isotope's tabulated quadrupole moment Q (Stone, IAEA, INDC(NDS)-0833, 2021). A site's number counts its element's sites in the structure's order.", "Our tests had no ²H, and no ¹⁴N in a molecule. Where water or a CH₃, NH₃ or NH₄ group turns, a measured coupling is an average, and can be far smaller."], "caution": "Some of these results are doubtful; see the notes after them.", "structure": {"cell": {"a": 7.308, "b": 8.827, "c": 9.275, "alpha": 98.99, "beta": 95.16, "gamma": 102.04}, "sites": [["C", "2i", 0.0328, 0.017, 0.1566], ["C", "2i", 0.048, 0.872, 0.9028], ["C", "2i", 0.0807, 0.8874, 0.0715], ["C", "2i", 0.23, 0.7124, 0.4764], ["C", "2i", 0.2389, 0.4452, 0.7767], ["C", "2i", 0.2543, 0.4749, 0.0335], ["C", "2i", 0.3057, 0.3098, 0.769], ["C", "2i", 0.3222, 0.341, 0.0335], ["C", "2i", 0.3499, 0.2559, 0.8992], ["C", "2i", 0.4234, 0.115, 0.8926], ["H", "2i", 0.1331, 0.7218, 0.558], ["H", "2i", 0.1688, 0.6304, 0.9055], ["H", "2i", 0.2032, 0.4946, 0.6813], ["H", "2i", 0.2015, 0.7697, 0.3838], ["H", "2i", 0.2294, 0.5474, 0.1314], ["H", "2i", 0.3249, 0.2475, 0.6633], ["H", "2i", 0.3547, 0.3015, 0.1357], ["H", "2i", 0.4398, 0.051, 0.7856], ["O", "2i", 0.0969, 0.7605, 0.8275], ["O", "2i", 0.1435, 0.7832, 0.121], ["N", "2i", 0.2161, 0.5242, 0.9068], ["N", "2i", 0.4671, 0.0676, 0.0129], ["Cl", "2i", 0.066, 0.0354, 0.3466], ["Cl", "2i", 0.2064, 0.508, 0.4046], ["Cl", "2i", 0.4615, 0.8013, 0.5653]], "relaxed_in": "r²SCAN+rVV10", "starting_structure": "a measured one from the Crystallography Open Database"}, "values": {"sites": {"C1": {"Vzz_1e21_V_per_m2": 4.17, "asymmetry": 0.05}, "C2": {"Vzz_1e21_V_per_m2": 3.52, "asymmetry": 0.41}, "C3": {"Vzz_1e21_V_per_m2": 3.54, "asymmetry": 0.29}, "C4": {"Vzz_1e21_V_per_m2": -5.12, "asymmetry": 0.74}, "C5": {"Vzz_1e21_V_per_m2": -3.29, "asymmetry": 0.92}, "C6": {"Vzz_1e21_V_per_m2": -3.5, "asymmetry": 0.83}, "C7": {"Vzz_1e21_V_per_m2": 3.12, "asymmetry": 0.13}, "C8": {"Vzz_1e21_V_per_m2": 3.07, "asymmetry": 0.21}, "C9": {"Vzz_1e21_V_per_m2": 3.76, "asymmetry": 0.13}, "C10": {"Vzz_1e21_V_per_m2": 3.58, "asymmetry": 0.13}, "H1": {"Vzz_1e21_V_per_m2": 2.6, "asymmetry": 0.04, "isotope": "2H", "quadrupole_coupling_size_MHz": 0.18, "highest_NQR_line_MHz": 0.137}, "H2": {"Vzz_1e21_V_per_m2": 1.78, "asymmetry": 0.12, "isotope": "2H", "quadrupole_coupling_size_MHz": 0.123, "highest_NQR_line_MHz": 0.096}, "H3": {"Vzz_1e21_V_per_m2": 2.81, "asymmetry": 0.07, "isotope": "2H", "quadrupole_coupling_size_MHz": 0.194, "highest_NQR_line_MHz": 0.149}, "H4": {"Vzz_1e21_V_per_m2": 2.56, "asymmetry": 0.05, "isotope": "2H", "quadrupole_coupling_size_MHz": 0.177, "highest_NQR_line_MHz": 0.135}, "H5": {"Vzz_1e21_V_per_m2": 2.79, "asymmetry": 0.04, "isotope": "2H", "quadrupole_coupling_size_MHz": 0.193, "highest_NQR_line_MHz": 0.147}, "H6": {"Vzz_1e21_V_per_m2": 2.79, "asymmetry": 0.07, "isotope": "2H", "quadrupole_coupling_size_MHz": 0.193, "highest_NQR_line_MHz": 0.148}, "H7": {"Vzz_1e21_V_per_m2": 2.82, "asymmetry": 0.04, "isotope": "2H", "quadrupole_coupling_size_MHz": 0.195, "highest_NQR_line_MHz": 0.148}, "H8": {"Vzz_1e21_V_per_m2": 2.64, "asymmetry": 0.06, "isotope": "2H", "quadrupole_coupling_size_MHz": 0.183, "highest_NQR_line_MHz": 0.14}, "O1": {"Vzz_1e21_V_per_m2": -13.9, "asymmetry": 0.37, "isotope": "17O", "quadrupole_coupling_size_MHz": 8.58, "highest_NQR_line_MHz": 2.51}, "O2": {"Vzz_1e21_V_per_m2": -15.8, "asymmetry": 0.12, "isotope": "17O", "quadrupole_coupling_size_MHz": 9.75, "highest_NQR_line_MHz": 2.92}, "N1": {"Vzz_1e21_V_per_m2": -2.5, "asymmetry": 0.79, "isotope": "14N", "quadrupole_coupling_size_MHz": 1.23, "highest_NQR_line_MHz": 1.17}, "N2": {"Vzz_1e21_V_per_m2": -10.8, "asymmetry": 0.04, "isotope": "14N", "quadrupole_coupling_size_MHz": 5.33, "highest_NQR_line_MHz": 4.05}, "Cl1": {"Vzz_1e21_V_per_m2": 34.0, "asymmetry": 0.16, "Vzz_axis": "towards a neighbouring C", "isotope": "35Cl", "quadrupole_coupling_size_MHz": 67.1, "highest_NQR_line_MHz": 33.7}, "Cl2": {"Vzz_1e21_V_per_m2": 35.3, "asymmetry": 0.02, "Vzz_axis": "towards a neighbouring C", "isotope": "35Cl", "quadrupole_coupling_size_MHz": 69.8, "highest_NQR_line_MHz": 34.9}, "Cl3": {"Vzz_1e21_V_per_m2": 36.4, "asymmetry": 0.07, "Vzz_axis": "towards a neighbouring C", "isotope": "35Cl", "quadrupole_coupling_size_MHz": 71.9, "highest_NQR_line_MHz": 36.0}}}, "ground_state": {"method": "r²SCAN+rVV10", "program": "dft", "energy_above_hull_meV_per_atom": 335, "magnetic_order": "none"}, "notes_on_the_results": {"notes": ["By Löwdin's projections, Cl1's p orbital along the axis of Vzz holds 1.29 electrons, and the two across it 1.93 each on average; Cl2's p orbital along the axis of Vzz holds 1.28 electrons, and the two across it 1.95 each on average; Cl3's p orbital along the axis of Vzz holds 1.26 electrons, and the two across it 1.95 each on average. These counts move charge from anions to cations, so they compare only between sites with like neighbours, and to about 0.03 electron. In our tests such counts followed large changes of a gradient, but not always those of about 10%.", "Where the asymmetry is near 1, Vzz's sign and axis say little.", "The remaining notes are on the crystal's structure and ground state.", "In our tests on crystals of molecules, so narrow a gap in r²SCAN+rVV10 was typically 25 to 40% narrower than HSE06's, which may itself be too narrow."]}, "run_times": {"this_property": ["r²SCAN+rVV10 single point with electric field gradients (50 atoms, 75 k-points): 23 s on 16 vCPUs (AMD EPYC).", "r²SCAN+rVV10 single point (50 atoms, 75 k-points): 42 s on 16 vCPUs (AMD EPYC).", "Together these used 17 vCPU-minutes."]}}